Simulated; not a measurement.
{"material": "amorphous HfAl₂O₅", "defect": "S in place of O", "method": "These results are calculated by density functional theory, in the hybrid HSE06 unless a key names another functional. The film is modelled by 6 periodic cells, with no surface, which were chosen from 8 for a low energy and a wide gap. First the learned potential PET-MAD-S 1.6 quenched them from the melt at about 70 K/ps, with springs to keep hot anions from pairing. r²SCAN then aged each by keeping whichever of over 100 local disturbances lowered it, and r²SCAN+rVV10 relaxed it to zero stress. Plain r²SCAN then relaxed its atoms once more. Each site is a random O atom of a cell. The film only relaxes about the defect, and isn't melted or annealed with it, so an impurity that was there during growth may be bonded otherwise. Our plane-wave PAW DFT code relaxed each charge at fixed volume and spin, first in r²SCAN (500 eV) from distorted starts and from the neighbouring charges' structures, and then in HSE06 (450 eV) from the best of those, at the k-point (¼, ¼, ¼), with Γ too for the band edges. Spin–orbit coupling and zero-point motion are left out. Charged cells have Kumagai and Oba's correction, and vertical levels that of Gake et al., both in our own code, with the film's dielectric constants from perturbation theory in r²SCAN, at Γ in one to three of its cells.", "known_error": "In our tests, mostly on vacancies, H and main-group guests in oxides and nitrides, a site's thermodynamic level in HSE06 moved by 0.05 eV in VASP at the same structures (root mean square), by 0.2 in a cell four times as large, and by 0.2 with 60% more starts, which moved a mean of six sites by 0.1. Most hardly moved, and a few by 1 eV or more. Those starts moved HSE06's vertical levels by 0.4 eV, and formation energies in both HSE06 and r²SCAN by 0.2, apart from two sites in Si₃N₄. Where we compared them, HSE06's gaps of such cells lay from about 1.5 eV under measured ones (SiO₂ and AlN) to about 1 over (Nb₂O₅), so whether a level near an edge is in a real film's gap isn't settled.", "check_against_measurements": "In HSE06, eleven vertical levels in amorphous oxides were 0.9 eV from measured absorption, photoemission and detrapping energies (root mean square), which misses our bar of 0.6, though an absorption also has the attraction that these leave out. The error in a change was 1.2 eV, against 2.1 for predicting none. HSE06's thermodynamic levels in two silicate glasses failed against redox potentials in melts: under 80% of pairs were in order, and changes were worse than predicting none. A melt compensates each charge and these cells don't, and the errors follow the defect's charge, by about 1 eV for each unit.", "definitions": "A level is the Fermi level at which two relaxed charges are equal in energy, whatever barrier lies between them. A vertical level keeps the atoms of its first charge, and has no attraction between electron and hole. Each method's edges are its own highest filled and lowest empty levels of the same cell with nothing added. They can be tail states, and they and the film's own traps can lie on the miscoordinated atoms that a fast quench leaves. U is the level at which a charge gains an electron less that at which it loses one. It is given only at sites where every carrier is on or beside the defect, so its mean needn't be the difference of the mean levels. A carrier counts as spread if under about half of it lies in a sphere of 15 atoms' volume. So small a cell can't hold a shallow, hydrogen-like state. A state with no unpaired electron is spin-restricted. Each method has its own state of each charge, which is the lowest that it found, except that one with a spread carrier has to be 0.7 eV lower to count, and one with a carrier trapped elsewhere 0.5 eV. Charges that weren't tried can be lower, as the film itself can trap further carriers. A bond is any contact within 0.45 Å of the covalent radii's sum that no third atom bridges at over 80°. Formation energies have the Fermi level at the method's own valence edge, and exchange atoms with orthorhombic S₈ and O₂ molecules. They leave out what the glass itself gained, where undoing the defect shows a gain. An atom's spin or share is that in its Voronoi cell.", "charges_tried": ["+2", "+1", "0", "−1"], "site": "4 of 6", "place_angstrom": [1.91, 2.19, 1.54], "bonds_of_the_O_that_was_there_in_r2scan": "Al at 1.85, Hf at 2.00, Hf at 2.13 Å", "the_host_cells_atoms_by_number_of_bonds_in_r2scan": {"Al": {"4": 11, "5": 14, "6": 3}, "Hf": {"5": 1, "6": 5, "7": 7, "8": 1}, "O": {"3": 56, "4": 14}}, "structure_before_relaxing_made_from_the_r2scan_host": {"lattice_angstrom": [[10.934, -0.14, -0.253], [-0.141, 10.723, 0.307], [-0.256, 0.307, 10.741]], "positions_angstrom": {"Al1": [0.9, 2.64, 5.91], "Al2": [6.84, 1.38, 4.79], "Al3": [3.0, 7.56, 7.32], "Al4": [10.13, 5.94, 3.9], "Al5": [8.46, 6.09, 8.1], "Al6": [3.9, 10.09, 0.85], "Al7": [1.89, 6.0, 2.63], "Al8": [7.35, 5.9, 5.12], "Al9": [3.39, 3.3, 1.44], "Al10": [8.33, 7.01, 1.86], "Al11": [2.04, 9.38, 3.43], "Al12": [5.08, 3.22, 9.23], "Al13": [4.95, 5.26, 10.71], "Al14": [5.94, 6.22, 2.27], "Al15": [8.97, 0.22, 1.01], "Al16": [9.82, 8.04, 5.86], "Al17": [10.55, 1.04, 7.69], "Al18": [1.89, 9.73, 9.58], "Al19": [10.2, 8.96, 8.16], "Al20": [4.28, 7.53, 0.59], "Al21": [4.8, 0.83, 2.6], "Al22": [3.01, 4.69, 5.43], "Al23": [5.06, 3.91, 3.64], "Al24": [5.84, 6.25, 7.98], "Al25": [6.7, 0.94, -0.03], "Al26": [0.56, 5.75, 6.93], "Al27": [4.24, 2.04, 6.36], "Al28": [8.37, 3.32, 3.87], "Hf29": [4.0, 7.22, 4.4], "Hf30": [5.2, 9.39, 6.72], "Hf31": [0.33, 3.38, 2.32], "Hf32": [2.12, 2.41, 9.11], "Hf33": [7.44, 0.82, 7.65], "Hf34": [1.56, 6.05, 10.22], "Hf35": [10.25, 0.5, 3.95], "Hf36": [8.27, 3.82, 0.59], "Hf37": [10.69, 8.16, 0.79], "Hf38": [6.69, 8.68, 10.14], "Hf39": [0.94, 0.61, 0.81], "Hf40": [10.09, 3.58, 8.93], "Hf41": [7.44, 9.19, 4.22], "Hf42": [1.86, 10.45, 6.56], "O43": [3.47, 10.21, 2.67], "O44": [1.66, 6.58, 8.1], "O45": [9.22, 10.41, 8.23], "O46": [0.13, 1.85, 9.86], "O47": [1.21, 11.11, 8.51], "O48": [4.93, 4.64, 1.82], "O49": [6.63, 3.05, 3.89], "O50": [6.11, 0.31, 3.58], "O51": [8.25, 7.4, 5.01], "O52": [1.39, 4.44, 6.02], "O53": [7.1, 5.65, 6.84], "O54": [1.16, 10.37, 4.58], "O55": [6.97, 10.4, 6.09], "O56": [7.01, 7.81, 2.64], "O57": [2.44, 1.8, 5.98], "O58": [3.19, 5.27, 3.77], "O59": [5.22, 0.73, 0.87], "O60": [6.11, 3.84, 10.69], "O61": [9.22, 3.45, 2.39], "O62": [10.06, 10.07, 0.39], "O63": [6.19, 1.78, 9.06], "O64": [8.75, 7.68, 0.3], "O65": [9.27, 7.61, 7.56], "O66": [0.29, 8.8, 9.83], "O67": [1.02, 6.71, 1.07], "O68": [3.43, 6.35, 10.47], "O69": [-0.01, 1.0, 6.14], "O70": [8.74, 4.92, 4.53], "O71": [2.76, 9.15, 8.17], "O72": [6.19, 1.91, 6.39], "O73": [0.29, 9.06, 6.97], "O74": [4.41, 7.23, 2.35], "O75": [7.53, 10.19, 0.2], "O76": [0.53, 2.8, 7.7], "O77": [6.3, 9.81, 8.47], "O78": [2.5, 0.6, 10.35], "O79": [4.18, 0.24, 6.24], "O80": [8.42, 4.79, 9.39], "O81": [3.49, 6.19, 6.14], "O82": [5.21, 9.02, 0.2], "O83": [3.61, 3.36, 10.44], "O84": [7.11, 7.07, 8.9], "O85": [5.04, 4.98, 8.83], "O86": [10.49, 1.15, 1.88], "O87": [10.36, 3.62, 0.23], "O88": [-0.1, 6.77, 5.61], "O89": [3.15, 8.67, 5.77], "O90": [0.32, 2.59, 4.22], "O91": [8.98, 2.14, 7.96], "O92": [8.61, 1.71, 4.59], "O93": [10.08, 5.15, 7.61], "O94": [7.62, 5.42, 1.79], "O95": [0.99, 9.52, 2.05], "O96": [8.11, 1.76, 0.65], "O97": [5.64, 8.34, 5.02], "O98": [4.2, 2.47, 2.83], "O99": [4.32, 3.54, 5.32], "O100": [2.15, 4.62, 1.44], "O101": [9.31, 9.54, 5.07], "O102": [4.77, 7.62, 7.74], "O103": [9.88, 7.18, 2.62], "O104": [5.92, 6.62, 0.36], "O105": [5.86, 5.68, 4.08], "O106": [2.15, 7.62, 3.52], "O107": [1.23, 4.25, 9.55], "O108": [3.85, 2.57, 8.04], "O109": [8.52, 10.3, 2.91], "O110": [0.46, 5.19, 3.32], "O111": [2.63, 8.92, 11.02], "S112": [1.91, 2.19, 1.54]}}, "gap_in_hse06_ev": 5.54, "gap_in_r2scan_ev": 4.41, "levels": [{"charges": "+2/+1", "above_valence_edge_in_hse06_ev": 2.92, "below_conduction_edge_in_hse06_ev": 2.62, "above_valence_edge_in_r2scan_ev": 1.89}, {"charges": "+1/0", "above_valence_edge_in_hse06_ev": 1.46, "below_conduction_edge_in_hse06_ev": 4.08, "above_valence_edge_in_r2scan_ev": 0.71}, {"charges": "0/−1", "above_valence_edge_in_hse06_ev": 5.04, "below_conduction_edge_in_hse06_ev": 0.5, "above_valence_edge_in_r2scan_ev": 4.13, "notes_on_hse06": ["Here a carrier lies mainly on the film's atoms beyond the defect's first neighbours at charge −1, in a trap that the film has anyway or that the defect made."]}, {"charges": "+2/0", "above_valence_edge_in_hse06_ev": 2.19, "below_conduction_edge_in_hse06_ev": 3.35, "above_valence_edge_in_r2scan_ev": 1.3}], "vertical_levels": [{"from_charge": "+1", "to_charge": "+2", "above_valence_edge_in_hse06_ev": -0.13, "below_conduction_edge_in_hse06_ev": 5.66, "notes_on_hse06": ["Here it lies within the valence band."]}, {"from_charge": "+1", "to_charge": "0", "above_valence_edge_in_hse06_ev": 3.27, "below_conduction_edge_in_hse06_ev": 2.26}, {"from_charge": "0", "to_charge": "+1", "above_valence_edge_in_hse06_ev": 0.08, "below_conduction_edge_in_hse06_ev": 5.46}], "u_by_charge_in_hse06_ev": {"+1": -1.46}, "states_in_hse06": [{"charge": "+2", "unpaired_electrons": 0, "carriers": "on or beside the defect", "lowest_of_the_charges_tried_at_fermi_levels": "below 2.19 eV", "formation_energy_in_r2scan_ev": 1.6, "correction_included_in_hse06_ev": 0.66, "bonds_of_the_added_S": "O at 1.72, Hf at 2.52, Hf at 2.73 Å", "new_bonds_between_anions": ["O90–S112 at 1.72 Å"], "unpaired_electrons_tried_in_either_method": [0, 2], "starts": {"HSE06": 1, "r²SCAN": 16}, "largest_force_ev_per_angstrom": 0.04, "relaxed_positions_of_atoms_that_moved_over_0.15_angstrom": {"Al1": [0.85, 2.55, 6.29], "Al3": [2.91, 7.53, 7.17], "Al4": [10.14, 5.77, 3.82], "Al6": [4.04, 10.28, 0.59], "Al7": [1.9, 5.75, 2.63], "Al9": [3.66, 3.6, 1.43], "Al11": [1.48, 8.69, 4.25], "Al12": [5.25, 3.3, 9.21], "Al13": [4.98, 5.38, 10.6], "Al15": [9.26, 0.22, 0.97], "Al16": [9.67, 7.99, 5.87], "Al17": [10.38, 0.86, 7.79], "Al19": [10.35, 8.93, 8.17], "Al21": [4.89, 0.93, 2.42], "Al22": [2.91, 4.56, 5.43], "Al23": [4.98, 3.93, 3.81], "Al25": [6.95, 0.95, -0.06], "Al27": [4.21, 1.97, 6.54], "Hf31": [0.35, 3.28, 2.15], "Hf32": [2.29, 2.54, 9.45], "Hf34": [1.51, 6.35, 10.05], "Hf35": [10.09, 0.47, 4.07], "Hf37": [10.84, 8.09, 0.86], "Hf39": [1.46, 0.32, 1.8], "Hf42": [1.76, 10.38, 6.68], "O43": [3.35, 10.65, 2.26], "O44": [1.57, 6.63, 7.94], "O45": [9.07, 10.23, 8.25], "O46": [1.44, 2.21, 11.31], "O47": [0.66, 10.58, 8.68], "O48": [4.98, 4.77, 1.71], "O51": [8.1, 7.44, 5.06], "O52": [1.3, 4.31, 6.18], "O54": [0.98, 10.35, 4.7], "O57": [2.34, 1.68, 6.49], "O58": [3.35, 5.04, 3.75], "O59": [5.43, 0.82, 0.75], "O60": [6.21, 3.95, 10.63], "O62": [10.63, 10.15, 0.56], "O63": [6.36, 1.85, 9.07], "O66": [0.37, 8.34, 9.84], "O67": [1.11, 6.6, 1.16], "O68": [3.4, 6.49, 10.43], "O69": [-0.21, 1.09, 6.3], "O73": [0.22, 8.98, 6.82], "O75": [7.82, 10.22, 0.07], "O76": [0.57, 2.49, 8.22], "O78": [2.89, 0.58, 9.76], "O79": [4.09, 0.18, 6.14], "O80": [8.54, 4.98, 9.46], "O81": [3.37, 6.12, 6.06], "O83": [3.74, 3.61, 10.47], "O84": [7.07, 7.18, 8.81], "O86": [10.62, 1.11, 2.1], "O87": [10.34, 3.41, 0.15], "O89": [2.74, 8.6, 5.61], "O90": [0.52, 2.39, 4.41], "O91": [9.05, 2.03, 8.22], "O93": [9.95, 5.04, 7.4], "O95": [0.94, 9.09, 2.6], "O96": [8.29, 1.76, 0.69], "O97": [5.48, 8.45, 4.93], "O99": [4.23, 3.41, 5.44], "O100": [2.11, 4.39, 1.48], "O102": [4.71, 7.64, 7.5], "O106": [2.11, 7.17, 3.68], "O107": [1.12, 4.5, 9.51], "O108": [3.96, 2.65, 8.18], "O110": [0.48, 4.96, 3.37], "O111": [2.6, 9.05, 11.1], "S112": [2.06, 2.22, 3.67]}}, {"charge": "+1", "unpaired_electrons": 1, "carriers": "on or beside the defect", "formation_energy_in_r2scan_ev": 3.49, "correction_included_in_hse06_ev": 0.21, "bonds_of_the_added_S": "Hf at 2.54, Hf at 2.55 Å", "atoms_with_most_spin": [{"atom": "S112", "spin": 0.56}, {"atom": "O98", "spin": 0.26, "from_the_added_atom_angstrom": 2.3, "bonds": "Al at 1.77, Al at 1.85, Al at 2.01 Å"}], "unpaired_electrons_tried_in_either_method": [1], "starts": {"HSE06": 1, "r²SCAN": 18}, "largest_force_ev_per_angstrom": 0.045, "relaxed_positions_of_atoms_that_moved_over_0.15_angstrom": {"Al5": [8.29, 6.08, 8.1], "Al8": [7.49, 5.87, 5.03], "Al9": [3.96, 3.62, 1.3], "Al13": [5.59, 5.82, 9.91], "Al23": [5.32, 3.89, 3.73], "Al24": [5.44, 6.11, 7.27], "Al28": [8.65, 3.2, 4.09], "Hf31": [0.08, 3.45, 2.41], "Hf34": [1.85, 6.01, 10.21], "O43": [3.56, 10.08, 2.69], "O46": [0.18, 1.98, 9.98], "O48": [5.21, 4.6, 2.07], "O49": [6.83, 3.04, 4.07], "O60": [6.04, 4.19, 10.53], "O61": [9.06, 3.36, 2.41], "O65": [9.11, 7.65, 7.63], "O67": [1.08, 6.64, 0.95], "O68": [3.77, 6.4, 10.23], "O70": [8.9, 4.91, 4.53], "O79": [4.08, 0.21, 6.09], "O81": [3.97, 6.03, 6.15], "O84": [6.81, 6.84, 8.96], "O85": [5.03, 4.9, 8.43], "O89": [3.1, 8.53, 5.75], "O90": [-0.19, 2.84, 4.45], "O92": [8.6, 1.54, 4.77], "O98": [4.4, 2.45, 2.67], "O100": [2.52, 4.71, 1.32], "O104": [6.1, 6.77, 0.45], "S112": [2.12, 1.95, 2.61]}}, {"charge": "0", "unpaired_electrons": 0, "lowest_of_the_charges_tried_at_fermi_levels": "above 2.19 eV and below 5.04 eV", "formation_energy_in_r2scan_ev": 4.2, "bonds_of_the_added_S": "Al at 2.38, Hf at 2.44, Hf at 2.45 Å", "unpaired_electrons_tried_in_either_method": [0], "starts": {"HSE06": 1, "r²SCAN": 11}, "largest_force_ev_per_angstrom": 0.023, "relaxed_positions_of_atoms_that_moved_over_0.15_angstrom": {"Al5": [8.28, 6.09, 8.11], "Al8": [7.51, 5.83, 5.03], "Al9": [3.92, 3.52, 1.41], "Al13": [5.57, 5.84, 9.89], "Al23": [5.38, 3.83, 3.73], "Al24": [5.43, 6.09, 7.24], "Al28": [8.7, 3.17, 4.13], "Hf31": [0.03, 3.39, 2.41], "Hf34": [1.87, 6.01, 10.21], "O43": [3.55, 10.09, 2.73], "O48": [5.2, 4.59, 2.07], "O49": [6.9, 3.07, 4.2], "O57": [2.39, 1.84, 5.83], "O58": [3.1, 5.39, 3.83], "O60": [6.06, 4.21, 10.49], "O61": [8.99, 3.32, 2.43], "O65": [9.11, 7.65, 7.64], "O67": [1.01, 6.63, 0.89], "O68": [3.79, 6.49, 10.12], "O70": [8.95, 4.9, 4.54], "O72": [6.1, 1.79, 6.42], "O79": [4.07, 0.2, 6.13], "O81": [3.94, 6.04, 6.14], "O84": [6.81, 6.85, 8.96], "O85": [5.02, 4.89, 8.41], "O89": [3.05, 8.53, 5.74], "O90": [-0.19, 2.82, 4.45], "O92": [8.62, 1.5, 4.79], "O96": [7.93, 1.76, 0.69], "O98": [4.64, 2.43, 2.8], "O100": [2.65, 4.87, 1.27], "O104": [6.09, 6.76, 0.47], "S112": [2.12, 2.15, 2.15]}}, {"charge": "−1", "unpaired_electrons": 1, "carriers": "some trapped elsewhere in the film", "lowest_of_the_charges_tried_at_fermi_levels": "above 5.04 eV", "formation_energy_in_r2scan_ev": 8.33, "correction_included_in_hse06_ev": 0.04, "bonds_of_the_added_S": "Al at 2.38, Hf at 2.45, Hf at 2.47 Å", "atoms_with_most_spin": [{"atom": "Hf32", "spin": 0.41, "from_the_added_atom_angstrom": 3.9, "bonds": "O at 2.12, O at 2.14, O at 2.18, O at 2.20, O at 2.27, O at 2.28, O at 2.34 Å"}, {"atom": "Hf39", "spin": 0.26, "from_the_added_atom_angstrom": 2.5, "bonds": "O at 2.03, O at 2.07, O at 2.07, O at 2.10, O at 2.21, S at 2.47 Å"}], "unpaired_electrons_tried_in_either_method": [1], "starts": {"HSE06": 3, "r²SCAN": 14}, "largest_force_ev_per_angstrom": 0.023, "relaxed_positions_of_atoms_that_moved_over_0.15_angstrom": {"Al5": [8.29, 6.1, 8.1], "Al8": [7.51, 5.83, 5.03], "Al9": [3.9, 3.52, 1.43], "Al13": [5.58, 5.81, 9.9], "Al21": [4.91, 0.72, 2.58], "Al23": [5.4, 3.81, 3.73], "Al24": [5.43, 6.08, 7.24], "Al28": [8.73, 3.16, 4.14], "Hf31": [0.04, 3.4, 2.42], "Hf34": [1.86, 6.04, 10.23], "O43": [3.59, 10.08, 2.72], "O48": [5.18, 4.6, 2.09], "O49": [6.92, 3.07, 4.22], "O58": [3.08, 5.41, 3.84], "O60": [6.09, 4.2, 10.51], "O61": [9.0, 3.33, 2.44], "O65": [9.11, 7.67, 7.64], "O67": [1.0, 6.65, 0.92], "O68": [3.8, 6.46, 10.13], "O70": [8.95, 4.9, 4.54], "O72": [6.1, 1.79, 6.41], "O79": [4.07, 0.2, 6.11], "O81": [3.96, 6.03, 6.13], "O84": [6.82, 6.85, 8.97], "O85": [5.05, 4.88, 8.42], "O89": [3.07, 8.51, 5.75], "O90": [-0.22, 2.85, 4.46], "O92": [8.63, 1.47, 4.75], "O94": [7.78, 5.46, 1.78], "O96": [7.96, 1.75, 0.69], "O98": [4.72, 2.41, 2.77], "O100": [2.63, 4.88, 1.28], "O104": [6.11, 6.74, 0.47], "S112": [2.16, 2.17, 2.34]}}]}